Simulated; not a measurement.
{"formula": "MnRhVSe4", "space_group": "P1", "property": "band gap and magnetic moments under pressure", "method": {"name": "r²SCAN, from cells of slightly less and more volume with the shape and atoms relaxed, at 0 K", "program": "dft", "known_error": "In our tests of r²SCAN on nine mostly stiff crystals without moments, the gap's dE/d ln V was on average 1.0 eV from the measured one and its dE/dP 7 meV per GPa, though a soft crystal's error per GPa can be many times that, and those tests say nothing of a magnet's slopes."}, "notes": ["The remaining notes are on the crystal's structure and ground state.", "r²SCAN can choose the wrong magnetic order, or give one to a crystal that really has none."], "caution": "The crystal's structure or ground state is in some doubt; see the notes after the results.", "structure": {"cell": {"a": 3.708, "b": 6.268, "c": 6.915, "alpha": 114.5, "beta": 104.82, "gamma": 92.74}, "sites": [["Mn", "1a", 0, 0, 0], ["Rh", "1a", 0.7085, 0.7319, 0.4823], ["V", "1a", 0.2866, 0.3027, 0.5057], ["Se", "1a", 0.0777, 0.4794, 0.2455], ["Se", "1a", 0.3399, 0.024, 0.7094], ["Se", "1a", 0.6387, 0.9865, 0.2741], ["Se", "1a", 0.8996, 0.5512, 0.7515]], "relaxed_in": "r²SCAN", "starting_structure": "a calculated one from the Open Quantum Materials Database"}, "values": {"gap_slope_with_pressure_meV_per_GPa": -34.2, "gap_slope_with_log_volume_eV": 2.11, "least_direct_gap_slope_with_log_volume_eV": 2.29, "log_moment_slope_with_log_volume": 0.37, "hydrostatic_bulk_modulus_GPa": 61.7}, "ground_state": {"method": "r²SCAN", "program": "dft", "energy_above_hull_meV_per_atom": 42, "band_gap_eV": 0.24, "magnetic_order": "antiferromagnetic"}, "notes_on_the_results": {"notes": ["With 1% less and more volume (steps of 0.01 in ln V), and the shape and atoms relaxed, in the same magnetic order, the pressure changes by +0.63 and −0.60 GPa, which is a bulk modulus of 61.7 GPa. Each 1% of volume changes a by 0.24%, b by 0.24% and c by 0.43%, and the angles too.", "The r²SCAN gap changes by −21 meV when squeezed and by +22 meV when stretched, so dE/d ln V is 2.11 eV and dE/dP is −34.2 meV per GPa.", "The least direct gap changes by −23 meV when squeezed and by +23 meV when stretched, so its dE/d ln V is 2.29 eV and its dE/dP is −37.1 meV per GPa.", "The integral of the spin density's size, which is 1.00 μB per atom, changes by −0.38% when squeezed and by +0.36% when stretched, so d ln m/d ln V is 0.37.", "The remaining notes are on the crystal's structure and ground state.", "The crystal's relaxation began in space group Cm with 7 atoms in the primitive cell, and didn't keep that symmetry.", "Against the structure on which the magnetic orders were first compared, the lowest one's relaxation strains the crystal by up to 2.8% and shifts atoms by up to 0.16 Å.", "Calculated moments can open a gap as narrow as this crystal's in one that is really a metal, as r²SCAN's do in TaSe₂, though a real gap may also be wider."]}, "run_times": {"this_property": ["r²SCAN relaxation in a fixed cell, 9 runs (28 atoms, 80 k-points, spin-polarised): from 2.4 min (1 step) to 9.5 min (6 steps) on 16 vCPUs (AMD EPYC), summing to 58 min.", "r²SCAN single point with band energies, 3 runs (28 atoms, 80 k-points, spin-polarised): from 3.0 min to 3.7 min (both of those: bands at 146 k-points) on 16 vCPUs (AMD EPYC), summing to 10 min.", "Together these used 18 vCPU-hours."]}}